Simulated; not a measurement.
{"formula": "ZrNi", "space_group": "Pnma", "property": "optical response and colour of a metal", "method": {"name": "r²SCAN", "program": "dft", "known_error": "In our tests on 21 metals, its reflectance near 633 nm missed the measured one by 4 percentage points in the median, but by 19 to 28 in copper, TiN and AuAl₂, and in an earlier test by 38 in VN."}, "notes": ["The spectrum is that of independent particles, without local fields or spin–orbit coupling. The free electrons' damping isn't calculated, but taken as 0.1 eV. The transitions between bands are smeared by 0.1 eV, and their lifetimes, which would smooth peaks and dips, are left out.", "A reflectance is a flat surface's at normal incidence, and the colour is that of its mirror reflection in daylight. They and ε are means over polarisations. The film is free-standing and has that mean ε, and the sunlight is AM1.5G. The sphere is far smaller than the wavelength, and a value for a range is a mean over photon energy.", "The lowest plasmon is taken as the first energy at which ε₁ rises through zero with an ε₂ under 2, or under 5 if that zero is sharp. The strongest peak of energy loss can lie far higher. Over 8 eV ε₁ often grazes zero, so the plasmon can be many eV wide, and another zero could have counted. Its energy hasn't been tested against measurement."], "values": {"unscreened_plasma_energy_of_free_electrons_eV": 3.28, "least_unscreened_plasma_energy_over_polarisations_eV": 2.83, "polarisation_of_plasmon_and_onset": "along c", "lowest_plasmon_eV": 16.23, "interband_onset_eV": null, "reflectance_percent": {"450 nm": 52, "550 nm": 55, "633 nm": 57, "650 nm": 56}, "permittivity_at_633_nm": {"ε1": 1.1, "ε2": 25}, "interband_ε2": {"0.5 eV": 78, "0.75 eV": 49, "1 eV": 45, "1.25 eV": 31, "1.5 eV": 24, "2 eV": 25, "3 eV": 17, "5 eV": 9.0}, "colour_CIELAB": {"L*": 79, "a*": 1, "b*": 3, "C*": 4}, "sunlight_absorbed_by_an_opaque_piece_percent": 41, "daylight_through_a_10_nm_film_percent": 21, "width_of_hyperbolic_range_eV": 0.0, "absorption_of_a_small_sphere_in_water_um2_per_um3": {"400 to 700 nm": 13, "700 to 1350 nm": 4.9}, "mean_interband_ε2_from_800_to_2500_nm": 42}, "structure": {"cell": {"a": 6.302, "b": 4.152, "c": 5.063}, "sites": [["Zr", "4c", 0.1827, 0.25, 0.1415], ["Ni", "4c", 0.0395, 0.25, 0.6417]], "relaxed_in": "r²SCAN", "starting_structure": "a calculated one from the Alexandria database"}, "ground_state": {"method": "r²SCAN", "program": "dft", "energy_above_hull_meV_per_atom": 11, "magnetic_order": "none"}, "notes_on_the_results": {"notes": ["The free electrons' plasma energy is 3.28 eV (3.2 along a, 2.8 along b and 3.7 along c). The plasmon is given for light polarised along c, where the crystal conducts best. That polarisation's ε₁ first rises through zero at 1.66 eV, but with an ε₂ of 22 that is too damped to count as a plasmon. The lowest zero that is sharp, or has little loss, is the plasmon at 16.23 eV.", "For light polarised along c, the ε₂ of the transitions between bands is already over 1 at 0.3 eV, the lowest energy that is looked at, so no onset is given. A clear window, in which it stays under 1 just above the plasmon, is looked for only where the plasmon lies under 5 eV.", "At 633 nm, by axis, ε is −5.8 + 29i along a, 6.9 + 23i along b and 2.2 + 24i along c. Depending on the polarisation, it reflects 63% along a, 52% along b and 55% along c, a contrast of 12 points by the unrounded values.", "The absorption of a small sphere of it in water has no strong, clear peak between 0.5 and 5 eV, but rises to 56 μm² per μm³ by 5 eV. The sphere's plasmon needs ε₁ near −3.5 and a small ε₂.", "From 1.79 eV to 3.16 eV, ε₁ is negative for one polarisation and positive for another, and that is the widest of several such stretches. But to count as hyperbolic it has to be larger in size than ε₂ in both, and no such range is 0.05 eV wide. Within that stretch it comes nearest at 2.64 eV, where ε is −2.4 + 14i along a, 5.8 + 19i along b and −6.1 + 19i along c.", "The remaining notes are on the crystal's structure and ground state.", "The crystal lies 11 meV per atom above another structure of this formula, a measured one (COD 2310219) in space group Cmcm."]}, "run_times": {"this_property": ["r²SCAN single point with independent-particle optics (8 atoms, 420 k-points, 210-point k-mesh for the optics, 141 bands, k·p interpolation between the k-points): 51 s on 4 vCPUs (AMD EPYC)."]}}